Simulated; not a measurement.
{"material": "amorphous Zr₀.₉Mg₀.₁O₁.₉ on monolayer MoS₂", "family": "amorphous insulators on monolayer channels", "design": {"channel": "MoS2", "host": "Zr", "guest": "Mg", "share": 0.1, "nitrogen": 0}, "what": "one periodic stack of amorphous Zr₀.₉Mg₀.₁O₁.₉ and monolayer MoS₂, with two interfaces", "formula": "Mg4Mo12Zr35H8O78S24", "method": "A stack is periodic, with one perfect trigonal prismatic sheet of 12 formula units between the two faces of a film of the insulator. The film was melted and quenched alone by the learned potential PET-MAD, with every mass set to 25 u, and four hydrogens on each face, which extra anions balance (two H₂O in an oxide). Restraints kept it within 21 Å, the anions apart, and each hydrogen on an anion near its face. That potential, with D3's dispersion, laid the sheet on the film and set the stack's height. Then r²SCAN+rVV10 relaxed its atoms for up to about eight steps at Γ, and r²SCAN at one other k-point lined up the sheet and the film's middle by the potentials at their atoms. The insulator's edges are medians over 6 cells of the glass alone, which PET-MAD quenched and r²SCAN relaxed. They are from PBE0 with 1/ε∞ of exact exchange, in one snapshot of PET-MAD's zero-point and 300 K vibrations. The sheet is cut from the 2H crystal, as r²SCAN+rVV10 relaxes that. Its edges are the free sheet's in HSE06, each moved as spin–orbit coupling moves r²SCAN's. The code is our DFT code, but for the crystal, the spin–orbit shifts and the glass's ε∞, which are VASP's.", "check_against_measurements": {"summary": "This method failed its check, against 20 barriers for holes by photoemission on MoS₂ and WS₂ of one or more layers. A change of insulator was 1.31 eV off (root mean square), where 0.5 was allowed and predicting no change gives 1.28. The values were 1.0 eV off, and the worst, one each of TiO₂ and ZnO, 2.5 eV. Three changes of channel on silica were 0.95 eV off, against 0.57. Six conduction edges by internal photoemission were from 0.4 eV too low to 1.4 eV too high. These figures are from before hydrogen was tethered to the anions in the melt. The channel's gap, which the barrier for electrons subtracts, is unchecked, as are the density, the permittivity and the bonds.", "properties": {}}, "caveats": ["The barriers rest on the dipoles of the film's faces, which the potential and the assumed amount of hydrogen set, and the standard errors leave that out. The potential feels no long-range field, and nothing keeps a film unpolarised. So a stack's barriers are for the film's middle, between faces whose own can differ by 2 eV. An insulator that is grown on a sheet may meet it quite differently, and its screening of the sheet's gap isn't included.", "A stack has a gap if r²SCAN gives it over 0.3 eV at its one k-point. The others are averaged in, and the mean is unsound if they are the majority.", "By our own rule, a cell is partly crystallised if its cations' strongest Bragg peak is over half a perfect crystal's. Glassy ones have 0.15 to 0.4 of it, and some lie between.", "The hybrid's gaps of these glasses can miss those of real films by about 2 eV either way. Silica's is 9.9 eV against a measured 8.9 (Afanas'ev and Stesmans, 2000).", "The quick quench leaves defects in some films, such as molecules of water, or silicon with under four anions."], "against_photoemission": "This very pair wasn't compared. In the check's ZrO₂ on monolayer MoS₂, the barrier for holes is 1.51 eV below one group's measured value. In the check's ZrO₂ on multilayer MoS₂, the barrier for holes is 0.23 eV above one group's measured value. Those two groups' measurements conflict by about 1.7 eV, once the calculated change with thickness is allowed for. This design may miss by another amount.", "this_stack": {"electron_barrier_ev": 1.86, "hole_barrier_ev": 1.571, "r2scan_gap_at_one_k_point_ev": 2.117}, "mean_of_all_stacks": {"electron_barrier_ev": 2.022, "hole_barrier_ev": 1.409, "percent_with_a_gap": 100.0}, "partly_crystallised": false, "strongest_bragg_peak_of_the_cations": 0.243, "closest_pair_across_without_hydrogen": {"atoms": "S–O", "angstrom": 2.75}, "hydrogens_on_no_anion": 0, "oxygens_with_two_or_more_hydrogens": 1, "quench_ps": 14.1, "structure_from_learned_potential": {"lattice_angstrom": [[11.0, 0.0, 0.0], [-5.5, 9.526, 0.0], [0.0, 0.0, 25.118]], "sites_fractional": [["Mo", 0.1683, 0.6615, 0.0702], ["S", 0.8347, 0.3286, 0.0082], ["S", 0.836, 0.3313, 0.1305], ["Mo", 0.3337, 0.9939, 0.0714], ["S", 0.0021, 0.6625, 0.0082], ["S", 0.002, 0.661, 0.1319], ["Mo", 0.1684, 0.1622, 0.0707], ["S", 0.835, 0.8277, 0.0084], ["S", 0.8335, 0.8282, 0.1321], ["Mo", 0.3347, 0.4947, 0.0701], ["S", 0.0024, 0.1616, 0.0082], ["S", 0.0007, 0.1618, 0.132], ["Mo", 0.5001, 0.8268, 0.0693], ["S", 0.169, 0.4958, 0.0081], ["S", 0.1685, 0.4949, 0.1321], ["Mo", 0.5014, 0.3293, 0.071], ["S", 0.1685, 0.9953, 0.0093], ["S", 0.1673, 0.9957, 0.1331], ["Mo", 0.6675, 0.6609, 0.07], ["S", 0.3347, 0.3279, 0.0087], ["S", 0.3346, 0.3292, 0.1326], ["Mo", 0.8341, 0.9945, 0.0699], ["S", 0.501, 0.6603, 0.0079], ["S", 0.5013, 0.6618, 0.1315], ["Mo", 0.6681, 0.1605, 0.0702], ["S", 0.3335, 0.8289, 0.0085], ["S", 0.3351, 0.8271, 0.1323], ["Mo", 0.8347, 0.4967, 0.0697], ["S", 0.5001, 0.161, 0.0102], ["S", 0.5028, 0.1622, 0.1329], ["Mo", 0.0014, 0.8279, 0.0707], ["S", 0.667, 0.4945, 0.0083], ["S", 0.669, 0.4967, 0.1323], ["Mo", 0.0027, 0.3287, 0.0698], ["S", 0.6676, 0.9945, 0.0077], ["S", 0.6653, 0.9914, 0.1309], ["Mg", 0.1819, 0.4866, 0.7305], ["Zr", 0.2183, 0.4848, 0.2947], ["Zr", 0.2124, 0.1629, 0.2957], ["O", 0.1381, 0.1467, 0.4679], ["O", 0.2361, 0.2168, 0.3717], ["O", 0.0493, 0.3361, 0.4656], ["O", 0.9366, 0.7836, 0.4023], ["O", 0.6248, 0.6282, 0.7572], ["O", 0.2936, 0.1307, 0.7783], ["Zr", 0.5054, 0.8537, 0.3479], ["O", 0.9386, 0.1049, 0.6625], ["O", 0.4102, 0.3477, 0.4822], ["O", 0.2089, 0.9658, 0.4196], ["O", 0.7179, 0.2958, 0.8218], ["O", 0.7163, 0.9318, 0.3165], ["Zr", 0.6273, 0.4533, 0.5008], ["Zr", 0.5638, 0.2806, 0.3009], ["O", 0.7637, 0.383, 0.4692], ["O", 0.3426, 0.4589, 0.579], ["O", 0.9289, 0.6863, 0.2522], ["O", 0.6259, 0.5406, 0.5706], ["O", 0.9037, 0.9984, 0.4109], ["O", 0.7451, 0.1844, 0.5828], ["O", 0.2423, 0.6941, 0.5557], ["O", 0.5272, 0.0051, 0.6495], ["Zr", 0.7004, 0.5286, 0.7114], ["Zr", 0.6701, 0.1959, 0.4107], ["Zr", 0.4906, 0.1898, 0.813], ["O", 0.1499, 0.615, 0.2604], ["O", 0.227, 0.3331, 0.2601], ["O", 0.6625, 0.5401, 0.4229], ["O", 0.4917, 0.4803, 0.6747], ["O", 0.1151, 0.7764, 0.6194], ["Zr", 0.819, 0.1463, 0.3007], ["Zr", 0.0489, 0.6803, 0.5472], ["O", 0.9537, 0.8924, 0.6035], ["O", 0.5508, 0.2817, 0.5536], ["O", 0.7374, 0.3906, 0.2554], ["Zr", 0.5421, 0.6857, 0.7011], ["O", 0.0374, 0.6303, 0.3603], ["Zr", 0.4639, 0.3603, 0.6089], ["Zr", 0.1642, 0.931, 0.7517], ["O", 0.043, 0.2955, 0.5634], ["Zr", 0.0032, 0.9164, 0.4668], ["Zr", 0.0414, 0.212, 0.4013], ["O", 0.3753, 0.1551, 0.2689], ["O", 0.8645, 0.2186, 0.3835], ["O", 0.3888, 0.189, 0.6597], ["O", 0.353, 0.9895, 0.5813], ["O", 0.7521, 0.6992, 0.3171], ["O", 0.5831, 0.9826, 0.4103], ["O", 0.5109, 0.8869, 0.5214], ["Zr", 0.9172, 0.4978, 0.2929], ["O", 0.6573, 0.3748, 0.6511], ["O", 0.2286, 0.8439, 0.8092], ["O", 0.7363, 0.1316, 0.4845], ["O", 0.2271, 0.2016, 0.5821], ["O", 0.4888, 0.1259, 0.4695], ["O", 0.0557, 0.4261, 0.666], ["Zr", 0.8992, 0.8981, 0.6847], ["Zr", 0.8874, 0.3116, 0.5243], ["Zr", 0.3476, 0.1728, 0.4331], ["O", 0.9872, 0.3651, 0.2887], ["O", 0.7891, 0.1356, 0.2236], ["Mg", 0.357, 0.287, 0.7238], ["O", 0.3035, 0.5368, 0.4851], ["Zr", 0.5589, 0.1821, 0.6904], ["O", 0.5055, 0.2296, 0.3815], ["Zr", 0.2139, 0.3286, 0.517], ["O", 0.7003, 0.8943, 0.7049], ["Zr", 0.5438, 0.0874, 0.5401], ["O", 0.5527, 0.3281, 0.7505], ["O", 0.9562, 0.8412, 0.751], ["O", 0.5086, 0.0573, 0.7634], ["O", 0.7001, 0.8873, 0.5981], ["Zr", 0.1709, 0.9983, 0.6023], ["O", 0.857, 0.6675, 0.5068], ["O", 0.1126, 0.8933, 0.5255], ["Zr", 0.7628, 0.7606, 0.5676], ["O", 0.9942, 0.1146, 0.317], ["O", 0.3535, 0.8845, 0.3134], ["O", 0.5889, 0.7588, 0.4041], ["Zr", 0.8881, 0.8988, 0.3414], ["O", 0.8665, 0.51, 0.7201], ["Zr", 0.6616, 0.8975, 0.4689], ["O", 0.2218, 0.3394, 0.7074], ["Zr", 0.87, 0.5729, 0.4184], ["O", 0.086, 0.9323, 0.3113], ["O", 0.7491, 0.6995, 0.6587], ["O", 0.2792, 0.8625, 0.7069], ["O", 0.5006, 0.4195, 0.3168], ["Mg", 0.8682, 0.4131, 0.6497], ["Zr", 0.1066, 0.2887, 0.6425], ["Zr", 0.3884, 0.8409, 0.7788], ["O", 0.1239, 0.0077, 0.6804], ["O", 0.421, 0.6384, 0.3195], ["Zr", 0.1878, 0.5651, 0.4313], ["O", 0.7629, 0.2233, 0.6968], ["O", 0.4553, 0.1725, 0.8881], ["O", 0.0466, 0.4231, 0.7877], ["O", 0.425, 0.7126, 0.6311], ["Zr", 0.7318, 0.0452, 0.6457], ["O", 0.0399, 0.5928, 0.4677], ["O", 0.9175, 0.4782, 0.5717], ["O", 0.5009, 0.8393, 0.8381], ["Zr", 0.1921, 0.8388, 0.3592], ["Zr", 0.5778, 0.5929, 0.3574], ["Mg", 0.857, 0.356, 0.762], ["O", 0.3654, 0.6661, 0.7394], ["O", 0.8439, 0.9167, 0.5058], ["O", 0.5938, 0.7082, 0.5111], ["Zr", 0.3208, 0.8248, 0.6311], ["O", 0.3076, 0.7516, 0.4007], ["O", 0.786, 0.4212, 0.3599], ["Zr", 0.4148, 0.6664, 0.5507], ["O", 0.6383, 0.1403, 0.325], ["O", 0.1696, 0.43, 0.372], ["H", 0.215, 0.7137, 0.2545], ["H", 0.808, 0.2154, 0.202], ["H", 0.8432, 0.6835, 0.2669], ["H", 0.0042, 0.7808, 0.2617], ["H", 0.5689, 0.8282, 0.8578], ["H", 0.7467, 0.286, 0.8569], ["H", 0.0708, 0.4556, 0.8235], ["H", 0.4475, 0.1647, 0.9262]]}, "structure_after_r2scan": {"lattice_angstrom": [[11.0, 0.0, 0.0], [-5.5, 9.526, 0.0], [0.0, 0.0, 25.118]], "sites_fractional": [["Mo", 0.1844, 0.6568, 0.0719], ["S", 0.8514, 0.3239, 0.0095], ["S", 0.8528, 0.3267, 0.1325], ["Mo", 0.3508, 0.99, 0.0729], ["S", 0.0184, 0.6583, 0.0096], ["S", 0.018, 0.6565, 0.1339], ["Mo", 0.1846, 0.1572, 0.0728], ["S", 0.8516, 0.8236, 0.0099], ["S", 0.8507, 0.824, 0.1343], ["Mo", 0.3513, 0.49, 0.0722], ["S", 0.0188, 0.157, 0.01], ["S", 0.0167, 0.1569, 0.1345], ["Mo", 0.5172, 0.8231, 0.0712], ["S", 0.1852, 0.4904, 0.0098], ["S", 0.1847, 0.4902, 0.1343], ["Mo", 0.5181, 0.3241, 0.0726], ["S", 0.185, 0.991, 0.0106], ["S", 0.1839, 0.9902, 0.1352], ["Mo", 0.6843, 0.6571, 0.0719], ["S", 0.351, 0.323, 0.0103], ["S", 0.3518, 0.3241, 0.1349], ["Mo", 0.8507, 0.9902, 0.0717], ["S", 0.5173, 0.6561, 0.0096], ["S", 0.5178, 0.6575, 0.1341], ["Mo", 0.6849, 0.1564, 0.0718], ["S", 0.3502, 0.8244, 0.0098], ["S", 0.3512, 0.8225, 0.1344], ["Mo", 0.8512, 0.4917, 0.0714], ["S", 0.517, 0.1563, 0.0109], ["S", 0.5192, 0.1572, 0.1348], ["Mo", 0.018, 0.8239, 0.0723], ["S", 0.6833, 0.4901, 0.0097], ["S", 0.6854, 0.4917, 0.1343], ["Mo", 0.0186, 0.3239, 0.0718], ["S", 0.6844, 0.9901, 0.0092], ["S", 0.6827, 0.9879, 0.1331], ["Mg", 0.177, 0.4883, 0.7299], ["Zr", 0.2184, 0.4867, 0.2935], ["Zr", 0.206, 0.1588, 0.2943], ["O", 0.1353, 0.1499, 0.4662], ["O", 0.2314, 0.2154, 0.3699], ["O", 0.0458, 0.3382, 0.4637], ["O", 0.9312, 0.7843, 0.4035], ["O", 0.6217, 0.6307, 0.7568], ["O", 0.2886, 0.1331, 0.7774], ["Zr", 0.503, 0.8565, 0.3469], ["O", 0.9352, 0.109, 0.6607], ["O", 0.4058, 0.3497, 0.4823], ["O", 0.2067, 0.9691, 0.4185], ["O", 0.7088, 0.284, 0.8216], ["O", 0.7124, 0.934, 0.3152], ["Zr", 0.6274, 0.4558, 0.5014], ["Zr", 0.5618, 0.2817, 0.3002], ["O", 0.7616, 0.3818, 0.4677], ["O", 0.3273, 0.4567, 0.5809], ["O", 0.925, 0.6876, 0.2515], ["O", 0.6114, 0.5412, 0.5707], ["O", 0.9017, 0.0028, 0.4101], ["O", 0.7394, 0.1833, 0.5818], ["O", 0.2381, 0.6957, 0.5558], ["O", 0.5222, 0.0097, 0.6464], ["Zr", 0.6968, 0.5301, 0.7113], ["Zr", 0.6646, 0.195, 0.4101], ["Zr", 0.4842, 0.1913, 0.8125], ["O", 0.1502, 0.6195, 0.2607], ["O", 0.2237, 0.332, 0.2602], ["O", 0.6572, 0.5375, 0.4228], ["O", 0.4873, 0.4821, 0.6747], ["O", 0.1085, 0.7761, 0.6187], ["Zr", 0.8144, 0.1484, 0.2999], ["Zr", 0.0423, 0.6781, 0.5467], ["O", 0.9481, 0.8937, 0.603], ["O", 0.547, 0.2846, 0.554], ["O", 0.7365, 0.3881, 0.2541], ["Zr", 0.537, 0.6856, 0.7008], ["O", 0.0334, 0.6309, 0.36], ["Zr", 0.4559, 0.3611, 0.6083], ["Zr", 0.1596, 0.9336, 0.7508], ["O", 0.0359, 0.2911, 0.5615], ["Zr", 0.0034, 0.9247, 0.4653], ["Zr", 0.0388, 0.216, 0.3992], ["O", 0.3725, 0.1543, 0.2697], ["O", 0.86, 0.2195, 0.3816], ["O", 0.3835, 0.1909, 0.6597], ["O", 0.3448, 0.9904, 0.5797], ["O", 0.7477, 0.6991, 0.3177], ["O", 0.5755, 0.981, 0.4108], ["O", 0.5066, 0.8889, 0.5223], ["Zr", 0.9171, 0.5006, 0.2917], ["O", 0.6532, 0.3777, 0.6509], ["O", 0.2327, 0.8557, 0.8094], ["O", 0.7323, 0.1302, 0.4837], ["O", 0.2234, 0.2016, 0.5801], ["O", 0.4847, 0.1284, 0.4698], ["O", 0.0544, 0.4318, 0.6638], ["Zr", 0.8947, 0.9012, 0.6835], ["Zr", 0.8823, 0.3095, 0.5232], ["Zr", 0.3464, 0.1768, 0.4325], ["O", 0.9862, 0.367, 0.288], ["O", 0.7608, 0.1441, 0.2252], ["Mg", 0.3522, 0.2895, 0.7235], ["O", 0.2988, 0.539, 0.4851], ["Zr", 0.5541, 0.1844, 0.6893], ["O", 0.5034, 0.2331, 0.3811], ["Zr", 0.2099, 0.3302, 0.5156], ["O", 0.6951, 0.8959, 0.7041], ["Zr", 0.5377, 0.0872, 0.5406], ["O", 0.5475, 0.33, 0.7504], ["O", 0.952, 0.8439, 0.75], ["O", 0.5025, 0.0604, 0.761], ["O", 0.696, 0.8864, 0.5982], ["Zr", 0.164, 0.9988, 0.6011], ["O", 0.8413, 0.6536, 0.5091], ["O", 0.1018, 0.8894, 0.5246], ["Zr", 0.7569, 0.7586, 0.5675], ["O", 0.9882, 0.1138, 0.3154], ["O", 0.3481, 0.8833, 0.3126], ["O", 0.5931, 0.764, 0.403], ["Zr", 0.8804, 0.8985, 0.3414], ["O", 0.8606, 0.5075, 0.7215], ["Zr", 0.6583, 0.8993, 0.4689], ["O", 0.2174, 0.3413, 0.706], ["Zr", 0.864, 0.5718, 0.4174], ["O", 0.0788, 0.9289, 0.3109], ["O", 0.7466, 0.7, 0.6581], ["O", 0.2738, 0.8614, 0.7062], ["O", 0.5018, 0.4222, 0.3155], ["Mg", 0.8645, 0.4149, 0.6496], ["Zr", 0.1054, 0.2948, 0.6406], ["Zr", 0.3861, 0.845, 0.7775], ["O", 0.1199, 0.0087, 0.6794], ["O", 0.4191, 0.6409, 0.3194], ["Zr", 0.1824, 0.5658, 0.4308], ["O", 0.7575, 0.2232, 0.6958], ["O", 0.4545, 0.2118, 0.8872], ["O", 0.0381, 0.4122, 0.7858], ["O", 0.4199, 0.7154, 0.6313], ["Zr", 0.7272, 0.0461, 0.6451], ["O", 0.0359, 0.5964, 0.467], ["O", 0.9133, 0.4758, 0.571], ["O", 0.5075, 0.8577, 0.8362], ["Zr", 0.1884, 0.839, 0.3591], ["Zr", 0.5731, 0.5925, 0.3579], ["Mg", 0.8485, 0.3496, 0.7624], ["O", 0.3621, 0.6664, 0.7402], ["O", 0.8397, 0.9133, 0.5048], ["O", 0.588, 0.7103, 0.5105], ["Zr", 0.315, 0.826, 0.63], ["O", 0.303, 0.7524, 0.4003], ["O", 0.7822, 0.4232, 0.3579], ["Zr", 0.4097, 0.666, 0.5513], ["O", 0.6309, 0.1372, 0.326], ["O", 0.1696, 0.4328, 0.371], ["H", 0.2181, 0.7195, 0.2599], ["H", 0.7487, 0.2211, 0.2134], ["H", 0.8374, 0.6814, 0.2655], ["H", 0.9985, 0.7817, 0.2631], ["H", 0.5855, 0.8534, 0.8509], ["H", 0.7422, 0.3114, 0.8574], ["H", 0.058, 0.3865, 0.8198], ["H", 0.4536, 0.1866, 0.9238]]}, "definitions": "The barrier for holes is the channel's valence edge less the insulator's, and that for electrons is the insulator's conduction edge less the channel's. By our own rule, the glass's valence edge passes over one filled level for every 20 anions, which in oxides usually puts it 0.2 to 0.7 eV under the highest, and with nitrogen can put it further. Its conduction edge passes over up to as many empty levels that are spread over fewer than ten atoms.", "run_times": ["r²SCAN and HSE06 on the channel in our DFT code, 2 runs (3 to 12 atoms): 8 to 30 s each on 16 vCPUs (AMD EPYC, Intel Xeon).", "melt, quench and vibrations of the glass with PET-MAD, 6 runs (104 atoms): 2,527 to 2,628 s each on 4 vCPUs (AMD EPYC).", "r²SCAN relaxation of the glass in our DFT code, 6 runs (104 atoms): 164 to 568 s each on 16 vCPUs (AMD EPYC).", "levels of the glass in our DFT code, once with HSE06 and twice with dielectric-dependent PBE0, 6 runs (104 atoms): 197 to 679 s each on 16 vCPUs (AMD EPYC, Intel Xeon).", "melt and quench of the film with PET-MAD, 16 runs (125 atoms): 1,475 to 3,517 s each on 4 vCPUs (AMD EPYC).", "relaxation of the sheet on the film with PET-MAD and D3, 16 runs (161 atoms): 392 to 826 s each on 4 vCPUs (AMD EPYC).", "r²SCAN+rVV10 relaxation of the stack in our DFT code, 16 runs (161 atoms): 52 to 155 s each on 16 vCPUs (AMD EPYC, Intel Xeon)."]}